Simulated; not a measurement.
{"formula": "DyFeSi", "space_group": "P4/nmm", "property": "plasma frequency and Fermi velocity", "method": {"name": "r²SCAN", "program": "Our DFT code and BoltzTraP2 26.3.1", "known_error": "In our tests on 28 metals, its plasma frequencies missed the measured ones by 13% in the median and were mostly too high, most of all in the magnets Fe and FeSn, at 1.7 and 2.6 times the measured."}, "notes": ["BoltzTraP2 interpolated the bands from 1096 irreducible k-points. The sums over the Fermi surface are at 300 K, without spin–orbit coupling, averaged over magnetic domains. The plasma frequency is Drude's, unscreened. All electrons are taken to have one mean free path λ, which isn't calculated. Correlations that make electrons heavier are left out.", "These are the figures of the magnetic order that is given, and can change much with that order.", "The remaining notes are on the crystal's structure and ground state.", "Dy is calculated as trivalent, with its 4f electrons held in the core, so their moment and levels are left out. Its PAW file is pslibrary's, regenerated with an added f projector that was set by agreement with VASP.", "r²SCAN puts the magnetic metals Cr, Fe and Co too low in energy beside many of their compounds, so one that has been made can seem unstable, most of all where that element is among its competing phases.", "r²SCAN can give a metal moments that are too large, or that the real one lacks, and can choose the wrong order."], "caution": "The crystal's structure or ground state is in some doubt; see the notes after the results.", "structure": {"origin_choice": 2, "cell": {"a": 4.058, "c": 6.561}, "sites": [["Dy", "2c", 0.25, 0.25, 0.3233], ["Fe", "2a", 0.75, 0.25, 0], ["Si", "2c", 0.25, 0.25, 0.8019]], "relaxed_in": "r²SCAN", "starting_structure": "a calculated one from the Materials Project"}, "values": {"plasma_frequency_eV": 1.99, "rms_fermi_velocity_1e5_m_per_s": 1.81, "resistivity_times_mean_free_path_1e-16_ohm_m2": 26.3, "lowest_plasma_frequency_eV": 1.92, "highest_plasma_frequency_eV": 2.14, "resistivity_times_mean_free_path_along_best_axis_1e-16_ohm_m2": 23.5, "resistivity_times_mean_free_path_along_worst_axis_1e-16_ohm_m2": 27.9}, "ground_state": {"method": "r²SCAN", "program": "our DFT code", "energy_above_hull_meV_per_atom": 49, "magnetic_order_without_4f_moments": "antiferromagnetic"}, "notes_on_the_results": {"notes": ["The plasma frequency is 1.92 eV in the ab plane and 2.14 along c, with a root mean square of 1.99. On their own k-mesh, these sums have 0.84 states per eV and atom at the Fermi level.", "The resistivity times λ is 27.9 × 10⁻¹⁶ Ω m² in the ab plane and 23.5 along c, with a harmonic mean of 26.3.", "The remaining notes are on the crystal's structure and ground state.", "Learned potentials relaxed some other structures of this formula and put them higher, and DFT didn't calculate them, so one may still be lower.", "In its magnetic order, a distortion strains the crystal by up to 0.7%, which is averaged out in the structure that is given."]}, "run_times": {"this_property": ["Our DFT code, r²SCAN single point with band energies, 8 runs (12 atoms, 432 k-points, spin-polarised): from 23 s (bands at 72 k-points) to 45 s (bands at 320 k-points) on 16 vCPUs (AMD EPYC), summing to 4.6 min.", "BoltzTraP2, band interpolation and Boltzmann transport, 4 runs (12 atoms): from 3 s (14 bands, 72 irreducible k-points) to 9 s (16 bands, 1,096 irreducible k-points) on 4 vCPUs (AMD EPYC), summing to 21 s.", "Together these used 75 vCPU-minutes."]}}